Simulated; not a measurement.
{"property": "migration barrier of a dopant or an impurity", "host": "GaN", "host_structure": "wurtzite", "guest": "Si", "defect": "interstitial Si", "charge": 4, "unpaired_electrons": 0, "choice_of_charge": "A rough first look in r²SCAN tried the charges +4, +2 and 0. This one was taken as the lowest of those over part of the gap. It needn't be the stable one at a given Fermi level.", "definition": "The highest point of the lowest path that was found on which the guest can travel without end in at least one direction, counted from the defect's lowest form (a form is a relaxed local minimum), at a fixed charge and spin. As for diffusion in equilibrium, the path needn't pass through that form, though a guest that starts there has to get out of it first. The guest may take a host atom's site while that atom stays beside it (within 3.3 Å for the lowest form, unless the path has a lower one, and about 4.7 Å on the way, or 0.3 Å more in the larger cell). It leaves out the energy to form the defect, and any trapping at others.", "method": "Plane-wave PAW DFT in our DFT code, on the host's r²SCAN lattice, with the supercell fixed and all atoms free. Forms were relaxed from many starts and joined by climbing-image elastic bands, in r²SCAN at 420 eV, in 96 sites with one mean-value k-point. The search then went on from its low forms and hops in 300 sites with one mean-value k-point. In all it took 182 relaxations and 164 bands in r²SCAN. r²SCAN's barrier is from single points on the deciding structures, at 520 eV with 2×2×2 k-points. HSE06's adds to each of those the change from r²SCAN to HSE06 in the 96-site cell, where both relaxed the forms and the bands. HSE06 had no search of its own. The barrier has no spin polarisation. Single points at 420 eV, with the searches' k-points, then tested the lowest form and the highest saddle against r²SCAN's triplet and, if that lay under 2.5 eV above, against a start with opposite spins. Warnings about magnetism can come from those. A charged cell has a uniform background, and no correction, which would nearly cancel in a barrier. There is no zero-point, thermal, spin–orbit or added dispersion term.", "known_errors": "Against measured barriers of interstitials, r²SCAN missed 13 in covalent semiconductors, mostly silicon, by 0.11 eV on average (at worst 0.75 too low); 5 of H, Li and He in TiO₂, SnO₂ and In₂O₃ by 0.42 eV on average (at worst 1.15 too low); and 10 loosely measured ones, most in nitrides, by 0.43 eV on average (at worst 1.15 too low). HSE06 did about as well. None was of a halogen or in HfO₂, ZrO₂ or Al₂O₃, and a measured barrier can include trapping or be along a harder direction. The search can miss a lower form or path. A second one, with other random starts and twice the effort, moved 3 of 97 barriers by over 0.1 eV. VASP, on the same structures, came within 0.02 eV of 18 r²SCAN barriers of closed-shell defects in hosts with a gap, on average, and 0.11 at worst.", "doubts": ["Some of these results are doubtful; see the notes after them."], "migration_barrier_eV": {"r2SCAN": 1.9, "HSE06": 1.89}, "r2SCAN_barrier_is_for_travel": "within the (0 0 1) plane", "directions": {"about": "These are r²SCAN's as relaxed, and those by extent count from form A. Directions and planes are in the conventional cell, and stand for their equivalents, which together may span more dimensions than one path does. All but the lowest had a lighter search, and so are upper bounds.", "r2SCAN_barriers_by_extent_of_travel_eV": {"within the (0 0 1) plane": 1.89, "in all three dimensions": 2.04}, "if_it_never_rests_on_a_host_site": {"r2SCAN_barrier_eV": 1.24, "from_a_form_whose_r2SCAN_energy_is_eV": 0.65, "which_is": "Si between the sites, with a displaced Ga atom 2.5 Å from it. Nearest to the guest are 4 N at 1.71 to 1.80 Å."}}, "path": {"about": "Structures and energies here are r²SCAN's as relaxed, before the final single points, and energies count from form A. A letter stands for all of a form's copies by symmetry, and a hop may be taken either way. Up to five of the lowest forms are listed, with those on the path. Other atoms than those named may lie well off their sites.", "forms": {"A": {"r2SCAN_energy_eV": 0.0, "is": "Si on a site of Ga, with a displaced Ga atom 4.7 Å from it. Nearest to the guest are 4 N at 1.77 to 1.79 Å."}, "B": {"r2SCAN_energy_eV": 0.25, "is": "Si on a site of Ga, with a displaced Ga atom 2.6 Å from it. Nearest to the guest are 4 N at 1.74 to 1.82 Å."}, "C": {"r2SCAN_energy_eV": 0.38, "is": "Si on a site of Ga, with a displaced Ga atom 2.9 Å from it. Nearest to the guest are 4 N at 1.77 to 1.81 Å."}, "D": {"r2SCAN_energy_eV": 0.61, "is": "Si on a site of Ga, with a displaced Ga atom 2.5 Å from it. Nearest to the guest are 4 N at 1.72 to 1.81 Å."}, "E": {"r2SCAN_energy_eV": 0.64, "is": "Si on a site of Ga, with a displaced Ga atom 2.5 Å from it. Nearest to the guest are 4 N at 1.71 to 1.85 Å."}, "F": {"r2SCAN_energy_eV": 0.65, "is": "Si between the sites, with a displaced Ga atom 2.5 Å from it. Nearest to the guest are 4 N at 1.71 to 1.80 Å."}, "G": {"r2SCAN_energy_eV": 1.29, "is": "Si between the sites. Nearest to the guest are 4 N at 1.70 to 1.82 Å."}}, "hops": [{"hop": 1, "between": ["B", "A"], "largest_moves": "Ga by 2.4 Å, Ga by 1.7 Å and Ga by 1.0 Å", "r2SCAN_energies_along_it_eV": [0.25, 0.47, 0.49, 0.6, 0.85, 0.35, 0.0]}, {"hop": 2, "between": ["D", "A"], "largest_moves": "Ga by 2.4 Å", "r2SCAN_energies_along_it_eV": [0.61, 0.87, 1.05, 0.92, 0.6, 0.18, 0.0]}, {"hop": 3, "between": ["D", "E"], "largest_moves": "Ga by 0.7 Å", "r2SCAN_energies_along_it_eV": [0.61, 0.66, 0.7, 0.67, 0.64]}, {"hop": 4, "between": ["F", "E"], "largest_moves": "Si by 0.9 Å", "r2SCAN_energies_along_it_eV": [0.65, 0.93, 1.24, 1.1, 0.7, 0.64]}, {"hop": 5, "between": ["G", "F"], "largest_moves": "Ga by 1.4 Å and Si by 1.3 Å", "r2SCAN_energies_along_it_eV": [1.29, 1.3, 1.81, 1.89, 1.62, 0.96, 0.65], "is_the_highest": true}, {"hop": 6, "between": ["G", "G"], "largest_moves": "Si by 0.9 Å", "r2SCAN_energies_along_it_eV": [1.29, 1.47, 1.47, 1.32, 1.3]}], "a_sequence_of_hops_that_repeats": [1, 2, 3, 4, 5, 6, 5, 4, 3, 2, 1], "at_the_highest_saddle": "Nearest to the guest are 3 N at 1.66 to 1.69 Å."}, "r2SCAN_as_relaxed_by_sites_in_the_supercell_eV": {"96": 1.87, "300": 1.89, "96, for the larger cell's form and saddle": 1.87}, "structures": {"about": "The cells are the host's r²SCAN ones. The atoms are those within 4.5 Å of the guest, in Å from it, as r²SCAN relaxed them. The saddle needn't lie beside the lowest form.", "space_group": "P6_3mc (186)", "conventional_cell_ang": [[3.183, 0.0, 0.0], [-1.591, 2.757, 0.0], [0.0, 0.0, 5.183]], "supercell_ang": [[0.0, 0.0, 15.55], [15.915, 0.0, 0.0], [-7.957, 13.783, 0.0]], "lowest_form": ["Si 0.00 0.00 0.00", "N 1.44 -0.84 -0.59", "N -0.06 1.68 -0.58", "N -0.04 0.00 1.78", "N -1.38 -0.91 -0.67", "Ga 3.14 0.02 0.02", "Ga -3.04 -0.08 -0.88", "Ga 1.58 -0.93 2.58", "Ga 1.55 -2.76 0.01", "Ga 1.57 2.75 0.02", "Ga -0.02 1.83 -2.59", "Ga 1.58 -0.91 -2.60", "Ga -1.62 -0.93 2.57", "Ga 0.00 1.84 2.60", "Ga -1.63 2.73 0.05", "Ga -1.59 -2.79 0.02", "Ga -1.45 -1.00 -2.74", "N 0.03 0.02 -3.28", "N 3.14 1.84 -0.64", "N 3.15 0.00 1.96", "N 1.56 -2.76 1.95", "N 1.56 2.75 1.95", "N -0.03 -3.68 -0.64", "N -1.62 -2.75 1.95", "N -1.60 2.76 1.98", "N -3.28 1.82 -0.60", "N -3.26 0.03 2.16", "N -3.18 -0.02 -3.03", "Ga 3.15 1.85 -2.59", "Ga 3.16 1.84 2.61"], "highest_saddle": ["Si 0.00 0.00 0.00", "N 0.76 -1.13 0.96", "N -0.59 1.43 0.67", "N -0.60 -0.27 -1.56", "Ga -0.98 -0.71 1.98", "Ga -0.74 1.85 -1.41", "Ga 1.02 -1.35 -1.99", "N -2.34 -1.28 0.85", "Ga -2.37 -1.29 -1.12", "Ga 2.55 -0.28 1.53", "N 2.47 1.50 0.79", "Ga 0.96 2.48 1.48", "N 2.54 -0.27 -1.84", "Ga 2.52 1.56 -1.17", "N 0.95 2.51 -1.84", "Ga 0.88 -3.14 1.46", "Ga -2.34 2.45 1.45", "N 0.89 -3.18 -1.86", "N -0.74 -0.35 3.71", "N -2.39 2.51 -1.84", "Ga -0.73 -0.28 -4.03", "N -0.71 -3.99 0.81", "N -2.28 -3.06 -1.78", "Ga -2.35 -3.18 1.48", "N -3.87 1.50 0.81", "Ga -0.71 -4.02 -1.14", "Ga -3.96 -0.32 1.49", "N 2.48 -0.32 3.45", "N -3.87 -0.31 -1.77", "N 0.88 2.42 3.41", "N 4.04 -1.23 0.81", "Ga -3.92 1.53 -1.14", "N 0.89 4.27 0.80", "Ga 4.10 -1.24 -1.14", "Ga 0.94 -1.27 4.16", "Ga -0.70 1.56 4.12", "N 0.92 -1.25 -4.20"]}, "notes_on_the_results": {"doubts": ["In r²SCAN another form that isn't compact lies up to 0.1 eV below the one that the barrier counts from. It isn't the zero here, so the barrier may be too low by that much, or the defect may break up before it travels."]}, "warnings_in_any_run_including_those_set_aside": {"cutoff_below_recommended": "The cutoff of 420 eV is below the recommended 500 eV.", "lost_moment": "An atom or the cell lost its initial magnetic moment.", "barrier_in_doubt": "The path is highest at an end point, so it has no barrier, to the accuracy of force_tolerance.", "neb_end_point": "The last end point is at least 0.238 eV higher than another geometry on the same side of the energy maximum, so the barrier from this end point is underestimated."}, "run_times": ["a first look at one charge, with several r²SCAN relaxations side by side, in our DFT code (97 atoms): 283 s on 16 vCPUs (AMD EPYC).", "a stretch of the search, which is many r²SCAN relaxations and elastic bands, in our DFT code, 8 runs (97 to 301 atoms): 2,120 to 7,156 s each on 16 vCPUs (AMD EPYC).", "r²SCAN single point, in our DFT code, 2 runs (97 atoms): 19 to 21 s each on 16 vCPUs (AMD EPYC).", "r²SCAN single point, at the higher cutoff and on the finer mesh, in our DFT code, 3 runs (301 atoms): 432 to 511 s each on 16 vCPUs (AMD EPYC).", "relaxations in r²SCAN and then in HSE06, in our DFT code (97 atoms): 78 s on 16 vCPUs (AMD EPYC).", "elastic bands in r²SCAN and then in HSE06, with their ends' relaxations, in our DFT code, 2 runs (97 atoms): 353 to 598 s each on 16 vCPUs (AMD EPYC).", "HSE06 single point, in our DFT code (97 atoms): 63 s on 16 vCPUs (AMD EPYC).", "r²SCAN single points that test a closed shell against spin-polarised states, in our DFT code, 2 runs (97 to 301 atoms): 53 to 708 s each on 16 vCPUs (AMD EPYC).", "r²SCAN and HSE06 single points that test a closed shell against spin-polarised states, in our DFT code (97 atoms): 249 s on 16 vCPUs (AMD EPYC)."]}